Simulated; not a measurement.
{"material": "C2/m Ni₃Sn₄(100) on P6₃/mmc C(0001)", "family": "joints between two conductors", "design": {"substrate": "C P6_3/mmc", "film": "Ni3Sn4", "fit": 1}, "method": "One abrupt interface between two stoichiometric slabs in vacuum, at 0 K, with the film strained to the substrate. Indices are on the axes of each space group's standard setting. Each crystal was relaxed beforehand in r²SCAN+rVV10 in VASP. The learned potential PET-MAD ranked its faces and endings, and with D3 chose the arrangement, and but for magnetic metals and some other magnets set the film's thinning and inner displacements and each slab's far face, which DFT holds as they are. r²SCAN+rVV10 in our DFT code (PAW, 480 eV, dipole correction) relaxed up to 6 Å on each side of the interface, and the same atoms of each slab alone, for up to three pairs of endings. The values are those of the pair with the highest work of separation less the cost of its two cuts, which is the potential's less what the bare slabs gain in DFT.", "check_against_measurements": {"summary": "The works were compared with published values for 30 pairs. The 6 pairs of solid elements, whose values rest on estimated surface energies, were 0.27 J/m² off (root mean square), but the 24 of a metal on a carbide, nitride or boride, mostly measured as liquid drops and then raised by 28% (the median by which the solid metals' calculated surface energies exceed their liquids' measured surface tensions), were 1.3 J/m² too high on average, and their differences hardly beat predicting none (1.15 against 1.26 J/m²). The work functions of 41 faces, nearly all of elements, were 0.31 eV off, and 0.11 eV too low on average. Works between other compounds, and the distance, are unchecked. About a fifth of the library was added after this comparison: most of its magnets, ordered alloys and semimetals, every crystal of over 24 atoms, and those with Pr, Nd or a noble gas.", "properties": {"work of separation": {"bar": "missed, with an error in a change of 1.18 J/m², against a bar of 0.45 and 1.44 for predicting no change", "least_change_taken_as_resolved": "1.45 J/m²"}, "contact potential": {"bar": "missed, with an error in a change of 0.41 eV, against a bar of 0.30 and 0.82 for predicting no change", "least_change_taken_as_resolved": "0.45 eV"}}}, "warnings": ["Nothing tests how far the two crystals would react in time, or whether this interface could be grown. Other faces, endings or oxygen contents can give very different values."], "caution": "Some of these results are doubtful; see the notes after them.", "substrate": {"formula": "C", "space_group": "P6_3/mmc", "lattice_lengths_A": [2.456, 2.456, 6.64], "face": "(0001)", "cells_in_the_ending": 1, "outer_planes_before_relaxing": "C₂, C₂ at 3.3 Å", "bare_work_function_eV": 4.3}, "film": {"formula": "Ni3Sn4", "space_group": "C2/m", "lattice_lengths_A": [12.135, 4.041, 5.201], "face": "(100)", "cells_in_the_ending": 1, "outer_planes_before_relaxing": "Ni, Sn at 0.8 Å, Sn at 2.0 Å, Ni at 2.5 Å", "on_the_relaxed_bare_face": "each element's outermost atom lies at a depth of 0.0 Å for Ni and 0.6 Å for Sn", "note": "The lattice lengths are the unstrained crystal's, and the bare levels the strained film's.", "bare_work_function_eV": 4.19}, "fit": "5 cells of Ni₃Sn₄(100) on 20 of C(0001), with [01-1] along [5-4-10], in 104.5 Å² and 230 atoms; the film is strained by +0.9% and −1.5% in the plane and +0.4% along its normal", "values": {"work_of_separation_J_per_m2": 0.67, "shortest_distance_across_A": 2.14, "contact_potential_eV": -0.12}, "standard_errors": {}, "definitions": {"work_of_separation_J_per_m2": "The energy to part the interface into two relaxed slabs, with the film still strained.", "shortest_distance_across_A": "The shortest distance between an atom of the substrate and one of the film.", "contact_potential_eV": "The film's work function less the substrate's, on the bare faces that join."}, "search": ["the learned potential PET-MAD, with D3's dispersion, relaxed 48 placings of 3 pairs of endings, and has a work of separation of 0.62 J/m² for this one", "C ends, before relaxing and in one cell of its face, in C₂, C₂ at 3.3 Å", "Ni₃Sn₄ ends, before relaxing and in one cell of its face, in Ni, Sn at 0.8 Å, Sn at 2.0 Å, Ni at 2.5 Å"], "other_endings": ["in the same DFT with Ni₃Sn₄ ending in Sn, Ni at 0.5 Å, Ni at 1.3 Å, Sn at 1.8 Å, which ranks 0.21 J/m² behind: contact potential +0.09 eV and work of separation 0.34 J/m², with a bare work function of 4.40 eV for Ni₃Sn₄ and Sn–C nearest across (its joined cell's furthest atom, of Ni, moved 0.22 Å)", "in the same DFT with Ni₃Sn₄ ending in Sn, Ni at 0.8 Å, Sn at 1.7 Å, Sn at 2.9 Å, which ranks 0.26 J/m² behind: contact potential +0.11 eV and work of separation 0.31 J/m², with a bare work function of 4.42 eV for Ni₃Sn₄ and Sn–C nearest across (its joined cell's furthest atom, of Sn, moved 0.16 Å)"], "bonding": "shortest distance across 2.14 Å (Ni–C, the film's atom first); contacts within 1.17 times their covalent radii and 0.7 Å of both atoms' shortest: Ni–C 8.6 per nm² at 2.14–2.30 Å", "structure": {"cell_A": [[-1.228, 6.381, 0.0], [-15.964, -2.127, 0.0], [0.0, 0.0, 38.4]], "symbols": "C C C C C C C C C C C C C C C C C C C C C C C C C C C C C C C C C C C C C C C C C C C C C C C C C C C C C C C C C C C C C C C C C C C C C C C C C C C C C C C C C C C C C C C C C C C C C C C C C C C C C C C C C C C C C C C C C C C C C C C C C C C C C C C C C C C C C C C C C C C C C C C C C C C C C C C C C C C C C C C C Sn Sn Ni Ni Sn Sn Ni Sn Sn Ni Ni Sn Sn Ni Sn Sn Ni Ni Sn Sn Ni Sn Sn Ni Ni Sn Sn Ni Sn Sn Ni Ni Sn Sn Ni Sn Sn Ni Ni Sn Sn Ni Sn Sn Ni Ni Sn Sn Ni Sn Sn Ni Ni Sn Sn Ni Sn Sn Ni Ni Sn Sn Ni Sn Sn Ni Ni Sn Sn Ni", "substrate_atoms": 160, "positions_from_the_learned_potential_A": [[-14.76, -0.0, 7.54], [-14.76, 1.41, 7.54], [-14.74, -0.0, 11.04], [-13.51, 0.71, 11.04], [-14.67, -0.03, 14.55], [-14.68, 1.38, 14.56], [-14.63, -0.09, 18.05], [-13.41, 0.62, 18.02], [-15.98, 2.12, 7.54], [-15.98, 3.54, 7.54], [-15.97, 2.12, 11.04], [-14.74, 2.83, 11.04], [-15.9, 2.09, 14.56], [-15.9, 3.51, 14.56], [-15.89, 2.05, 18.06], [-14.64, 2.76, 18.09], [-12.3, -0.0, 7.54], [-12.3, 1.41, 7.54], [-12.29, -0.0, 11.04], [-11.06, 0.71, 11.04], [-12.23, -0.04, 14.53], [-12.22, 1.38, 14.53], [-12.19, -0.08, 18.0], [-10.96, 0.63, 18.03], [-13.53, 2.12, 7.54], [-13.53, 3.54, 7.54], [-13.51, 2.12, 11.04], [-12.29, 2.83, 11.04], [-13.45, 2.09, 14.54], [-13.44, 3.51, 14.54], [-13.41, 2.04, 18.0], [-12.18, 2.75, 17.9], [-14.76, 4.25, 7.54], [-13.53, -0.71, 7.54], [-14.74, 4.25, 11.04], [-12.29, -1.42, 11.04], [-14.67, 4.21, 14.55], [-13.45, -0.75, 14.55], [-14.64, 4.18, 18.07], [-12.18, -1.49, 17.96], [-9.84, -0.0, 7.54], [-9.84, 1.41, 7.54], [-9.83, -0.0, 11.04], [-8.6, 0.71, 11.04], [-9.77, -0.04, 14.51], [-9.76, 1.37, 14.51], [-9.73, -0.09, 17.97], [-8.5, 0.62, 17.88], [-11.07, 2.12, 7.54], [-11.07, 3.54, 7.54], [-11.06, 2.12, 11.04], [-9.83, 2.83, 11.04], [-10.99, 2.09, 14.52], [-10.99, 3.5, 14.51], [-10.96, 2.05, 17.92], [-9.73, 2.75, 17.88], [-12.3, 4.25, 7.54], [-11.07, -0.71, 7.54], [-12.29, 4.25, 11.04], [-11.06, 4.96, 11.04], [-12.21, 4.22, 14.52], [-11.0, -0.74, 14.52], [-12.19, 4.17, 17.86], [-10.96, 4.87, 17.87], [-7.39, -0.0, 7.54], [-7.39, 1.41, 7.54], [-7.37, -0.0, 11.04], [-6.15, 0.71, 11.04], [-7.31, -0.04, 14.51], [-7.31, 1.38, 14.51], [-7.28, -0.09, 17.91], [-6.05, 0.62, 17.95], [-8.62, 2.12, 7.54], [-8.62, 3.54, 7.54], [-8.6, 2.12, 11.04], [-7.37, 2.83, 11.04], [-8.54, 2.09, 14.51], [-8.53, 3.5, 14.5], [-8.51, 2.04, 17.89], [-7.27, 2.74, 17.98], [-9.84, 4.25, 7.54], [-8.62, -0.71, 7.54], [-9.83, 4.25, 11.04], [-8.6, 4.96, 11.04], [-9.76, 4.22, 14.5], [-8.54, -0.74, 14.51], [-9.74, 4.16, 17.88], [-8.52, 4.88, 17.93], [-4.93, -0.0, 7.54], [-4.93, 1.41, 7.54], [-4.92, -0.0, 11.04], [-3.69, 0.71, 11.04], [-4.85, -0.03, 14.53], [-4.85, 1.39, 14.52], [-4.83, -0.09, 17.97], [-3.6, 0.63, 18.05], [-6.16, 2.12, 7.54], [-6.16, 3.54, 7.54], [-6.15, 2.12, 11.04], [-4.92, 2.83, 11.04], [-6.08, 2.09, 14.51], [-6.08, 3.51, 14.52], [-6.04, 2.03, 17.94], [-4.82, 2.75, 17.91], [-7.39, 4.25, 7.54], [-6.16, -0.71, 7.54], [-7.37, 4.25, 11.04], [-6.15, 4.96, 11.04], [-7.31, 4.22, 14.51], [-6.08, -0.75, 14.51], [-7.28, 4.17, 18.0], [-6.06, 4.88, 17.93], [-2.48, -0.0, 7.54], [-2.48, 1.41, 7.54], [-2.46, -0.0, 11.04], [-1.23, 0.71, 11.04], [-2.39, -0.03, 14.54], [-2.4, 1.39, 14.54], [-2.37, -0.09, 18.02], [-1.14, 0.62, 18.0], [-3.7, 2.12, 7.54], [-3.7, 3.54, 7.54], [-3.69, 2.12, 11.04], [-2.46, 2.83, 11.04], [-3.62, 2.1, 14.53], [-3.63, 3.52, 14.54], [-3.6, 2.06, 17.97], [-2.38, 2.76, 17.98], [-4.93, 4.25, 7.54], [-4.93, 5.67, 7.54], [-4.92, 4.25, 11.04], [-3.69, 4.96, 11.04], [-4.86, 4.23, 14.53], [-4.85, 5.65, 14.53], [-4.83, 4.17, 17.88], [-3.6, 4.87, 17.93], [-1.25, 6.38, 7.54], [-15.98, -0.71, 7.54], [-1.23, 6.38, 11.04], [-14.74, -1.42, 11.04], [-17.13, 4.22, 14.56], [-15.9, -0.74, 14.57], [-17.11, 4.17, 18.0], [-14.66, -1.49, 18.04], [-1.25, 2.12, 7.54], [-1.25, 3.54, 7.54], [-1.23, 2.12, 11.04], [-15.97, 0.71, 11.04], [-1.17, 2.09, 14.56], [-1.17, 3.51, 14.55], [-1.15, 2.04, 18.07], [-15.88, 0.62, 18.1], [-2.48, 4.25, 7.54], [-2.48, 5.67, 7.54], [-2.46, 4.25, 11.04], [-1.23, 4.96, 11.04], [-2.4, 4.22, 14.54], [-2.4, 5.63, 14.55], [-2.38, 4.17, 17.94], [-1.15, 4.88, 17.99], [-12.38, 4.83, 30.86], [-11.47, 1.39, 29.93], [-13.4, 3.06, 29.14], [-9.27, 2.14, 28.41], [-11.21, 3.81, 27.95], [-10.42, 0.46, 26.78], [-10.09, 2.86, 25.9], [-8.55, -1.1, 25.04], [-8.96, 1.92, 23.89], [-10.89, 3.57, 23.32], [-9.47, -0.32, 22.64], [-11.41, 1.38, 21.93], [-11.95, 4.41, 21.05], [-14.21, 3.57, 20.07], [-8.45, 1.42, 30.86], [-8.77, 4.37, 29.93], [-9.47, -0.35, 29.14], [-6.57, 5.12, 28.41], [-7.29, 0.41, 27.95], [-7.71, 3.44, 26.78], [-6.16, -0.54, 25.9], [-5.85, 1.88, 25.04], [-6.27, 4.89, 23.89], [-6.97, 0.17, 23.32], [-6.76, 2.67, 22.65], [-8.73, 4.35, 21.89], [-7.96, 1.02, 21.04], [-10.19, 0.28, 20.03], [-5.75, 4.4, 30.86], [-4.84, 0.97, 29.93], [-6.77, 2.63, 29.14], [-2.64, 1.72, 28.41], [-4.58, 3.39, 27.95], [-3.79, 0.04, 26.78], [-3.46, 2.44, 25.9], [-3.16, 4.84, 25.06], [-2.34, 1.48, 23.91], [-4.26, 3.15, 23.33], [-4.06, 5.64, 22.7], [-4.79, 0.96, 21.92], [-5.23, 4.06, 21.05], [-7.39, 3.26, 20.02], [-1.82, 1.0, 30.86], [-2.14, 3.95, 29.93], [-4.07, 5.61, 29.14], [-15.9, 2.57, 28.41], [-0.65, -0.02, 27.95], [-1.08, 3.01, 26.78], [-16.72, 3.29, 25.9], [-15.18, -0.68, 25.08], [-15.59, 2.31, 23.93], [-1.55, 6.08, 23.39], [-16.08, 0.08, 22.74], [-2.06, 3.87, 21.92], [-1.24, 0.51, 21.14], [-3.41, -0.01, 20.04], [-15.08, 1.85, 30.86], [-14.17, -1.58, 29.93], [-16.1, 0.08, 29.14], [-11.97, -0.83, 28.41], [-13.92, 0.83, 27.95], [-14.35, 3.87, 26.78], [-12.79, -0.12, 25.9], [-12.47, 2.31, 25.06], [-11.64, -1.07, 23.91], [-13.57, 0.57, 23.39], [-13.4, 3.07, 22.7], [-14.11, -1.65, 21.98], [-14.52, 1.35, 21.14], [-0.69, 2.7, 20.08]], "relaxed_positions_A": [[-14.76, -0.0, 7.54], [-14.76, 1.41, 7.54], [-14.74, -0.0, 11.04], [-13.51, 0.71, 11.04], [-14.73, -0.03, 14.39], [-14.73, 1.39, 14.39], [-14.63, -0.05, 17.77], [-13.4, 0.66, 17.76], [-15.98, 2.12, 7.54], [-15.98, 3.54, 7.54], [-15.97, 2.12, 11.04], [-14.74, 2.83, 11.04], [-15.96, 2.1, 14.39], [-15.96, 3.52, 14.39], [-15.87, 2.09, 17.79], [-14.63, 2.79, 17.83], [-12.3, -0.0, 7.54], [-12.3, 1.41, 7.54], [-12.29, -0.0, 11.04], [-11.06, 0.71, 11.04], [-12.27, -0.02, 14.38], [-12.27, 1.4, 14.38], [-12.18, -0.05, 17.74], [-10.95, 0.66, 17.8], [-13.53, 2.12, 7.54], [-13.53, 3.54, 7.54], [-13.51, 2.12, 11.04], [-12.29, 2.83, 11.04], [-13.5, 2.1, 14.38], [-13.5, 3.52, 14.38], [-13.4, 2.08, 17.76], [-12.17, 2.79, 17.64], [-14.76, 4.25, 7.54], [-13.53, -0.71, 7.54], [-14.74, 4.25, 11.04], [-12.29, -1.42, 11.04], [-14.73, 4.23, 14.39], [-13.5, -0.73, 14.39], [-14.63, 4.22, 17.81], [-12.17, -1.46, 17.71], [-9.84, -0.0, 7.54], [-9.84, 1.41, 7.54], [-9.83, -0.0, 11.04], [-8.6, 0.71, 11.04], [-9.81, -0.03, 14.37], [-9.81, 1.39, 14.37], [-9.72, -0.06, 17.75], [-8.49, 0.66, 17.67], [-11.07, 2.12, 7.54], [-11.07, 3.54, 7.54], [-11.06, 2.12, 11.04], [-9.83, 2.83, 11.04], [-11.04, 2.1, 14.37], [-11.04, 3.52, 14.36], [-10.95, 2.09, 17.68], [-9.72, 2.78, 17.63], [-12.3, 4.25, 7.54], [-11.07, -0.71, 7.54], [-12.29, 4.25, 11.04], [-11.06, 4.96, 11.04], [-12.27, 4.23, 14.37], [-11.04, -0.73, 14.37], [-12.18, 4.2, 17.6], [-10.95, 4.9, 17.63], [-7.39, -0.0, 7.54], [-7.39, 1.41, 7.54], [-7.37, -0.0, 11.04], [-6.15, 0.71, 11.04], [-7.36, -0.02, 14.37], [-7.35, 1.39, 14.37], [-7.26, -0.05, 17.69], [-6.04, 0.65, 17.74], [-8.62, 2.12, 7.54], [-8.62, 3.54, 7.54], [-8.6, 2.12, 11.04], [-7.37, 2.83, 11.04], [-8.58, 2.1, 14.36], [-8.59, 3.52, 14.36], [-8.5, 2.07, 17.67], [-7.27, 2.77, 17.78], [-9.84, 4.25, 7.54], [-8.62, -0.71, 7.54], [-9.83, 4.25, 11.04], [-8.6, 4.96, 11.04], [-9.82, 4.23, 14.36], [-8.58, -0.73, 14.37], [-9.73, 4.2, 17.63], [-8.5, 4.91, 17.7], [-4.93, -0.0, 7.54], [-4.93, 1.41, 7.54], [-4.92, -0.0, 11.04], [-3.69, 0.71, 11.04], [-4.91, -0.02, 14.37], [-4.9, 1.39, 14.37], [-4.81, -0.06, 17.78], [-3.57, 0.65, 17.79], [-6.16, 2.12, 7.54], [-6.16, 3.54, 7.54], [-6.15, 2.12, 11.04], [-4.92, 2.83, 11.04], [-6.12, 2.1, 14.37], [-6.13, 3.52, 14.37], [-6.03, 2.07, 17.74], [-4.8, 2.78, 17.67], [-7.39, 4.25, 7.54], [-6.16, -0.71, 7.54], [-7.37, 4.25, 11.04], [-6.15, 4.96, 11.04], [-7.36, 4.23, 14.37], [-6.13, -0.74, 14.37], [-7.27, 4.2, 17.78], [-6.03, 4.9, 17.7], [-2.48, -0.0, 7.54], [-2.48, 1.41, 7.54], [-2.46, -0.0, 11.04], [-1.23, 0.71, 11.04], [-2.45, -0.03, 14.37], [-2.45, 1.39, 14.37], [-2.34, -0.06, 17.67], [-1.12, 0.65, 17.65], [-3.7, 2.12, 7.54], [-3.7, 3.54, 7.54], [-3.69, 2.12, 11.04], [-2.46, 2.83, 11.04], [-3.67, 2.1, 14.37], [-3.68, 3.52, 14.36], [-3.58, 2.08, 17.71], [-2.36, 2.79, 17.7], [-4.93, 4.25, 7.54], [-4.93, 5.67, 7.54], [-4.92, 4.25, 11.04], [-3.69, 4.96, 11.04], [-4.9, 4.23, 14.36], [-4.91, 5.65, 14.37], [-4.81, 4.2, 17.6], [-3.58, 4.9, 17.6], [-1.25, 6.38, 7.54], [-15.98, -0.71, 7.54], [-1.23, 6.38, 11.04], [-14.74, -1.42, 11.04], [-17.19, 4.23, 14.38], [-15.96, -0.73, 14.38], [-17.09, 4.21, 17.67], [-14.64, -1.46, 17.75], [-1.25, 2.12, 7.54], [-1.25, 3.54, 7.54], [-1.23, 2.12, 11.04], [-15.97, 0.71, 11.04], [-1.22, 2.1, 14.38], [-1.22, 3.52, 14.38], [-1.13, 2.07, 17.78], [-15.86, 0.66, 17.83], [-2.48, 4.25, 7.54], [-2.48, 5.67, 7.54], [-2.46, 4.25, 11.04], [-1.23, 4.96, 11.04], [-2.45, 4.23, 14.36], [-2.45, 5.65, 14.37], [-2.35, 4.2, 17.62], [-1.13, 4.92, 17.68], [-12.48, 4.85, 30.67], [-11.58, 1.42, 29.73], [-13.51, 3.08, 28.95], [-9.38, 2.17, 28.21], [-11.32, 3.84, 27.76], [-10.52, 0.49, 26.59], [-10.19, 2.89, 25.71], [-8.64, -1.08, 24.84], [-9.02, 1.94, 23.7], [-10.96, 3.58, 23.15], [-9.54, -0.31, 22.45], [-11.47, 1.37, 21.73], [-11.92, 4.35, 20.83], [-14.18, 3.55, 19.87], [-8.55, 1.45, 30.67], [-8.88, 4.4, 29.73], [-9.58, -0.32, 28.95], [-6.67, 5.15, 28.21], [-7.39, 0.43, 27.76], [-7.82, 3.47, 26.59], [-6.26, -0.51, 25.71], [-5.94, 1.9, 24.85], [-6.35, 4.91, 23.7], [-7.05, 0.18, 23.18], [-6.83, 2.69, 22.44], [-8.79, 4.35, 21.67], [-7.94, 0.95, 20.83], [-10.19, 0.24, 19.87], [-5.85, 4.43, 30.67], [-4.95, 0.99, 29.73], [-6.88, 2.66, 28.95], [-2.74, 1.74, 28.21], [-4.69, 3.41, 27.76], [-3.89, 0.06, 26.59], [-3.56, 2.46, 25.71], [-3.23, 4.88, 24.85], [-2.4, 1.53, 23.71], [-4.33, 3.17, 23.18], [-4.14, 5.67, 22.5], [-4.87, 0.96, 21.75], [-5.17, 3.97, 20.84], [-7.37, 3.23, 19.87], [-1.92, 1.02, 30.67], [-2.25, 3.97, 29.73], [-4.18, 5.64, 28.95], [-16.01, 2.6, 28.21], [-0.76, 0.01, 27.76], [-1.19, 3.04, 26.59], [-16.82, 3.31, 25.71], [-15.28, -0.67, 24.86], [-15.67, 2.33, 23.72], [-1.64, 6.11, 23.17], [-16.16, 0.1, 22.49], [-2.12, 3.91, 21.66], [-1.31, 0.52, 20.84], [-3.58, -0.05, 19.87], [-15.19, 1.88, 30.67], [-14.28, -1.56, 29.73], [-16.21, 0.11, 28.95], [-12.08, -0.81, 28.21], [-14.02, 0.86, 27.76], [-14.45, 3.89, 26.59], [-12.9, -0.09, 25.71], [-12.56, 2.33, 24.86], [-11.73, -1.06, 23.72], [-13.66, 0.58, 23.23], [-13.47, 3.08, 22.49], [-14.2, -1.66, 21.73], [-14.46, 1.27, 20.89], [-0.69, 2.75, 19.87]], "largest_force_eV_per_A": 0.166}, "notes_on_the_results": {"warnings": ["C has few states at its Fermi level, which its faces, strain or doping can therefore move, and it's calculated without spin–orbit coupling."]}, "run_times": ["structure search with the learned potential PET-MAD and D3 (230 atoms): 1,275 s on 16 vCPUs (AMD EPYC).", "r²SCAN+rVV10 relaxation of a slab in our DFT code, 7 runs (70 to 230 atoms): 155 to 3,197 s each on 16 vCPUs (Intel Xeon).", "r²SCAN+rVV10 single point of a slab in our DFT code, 3 runs (230 atoms): 424 to 653 s each on 60 vCPUs (Intel Xeon).", "r²SCAN+rVV10 single point of a slab in our DFT code, 4 runs (70 to 160 atoms): 167 to 437 s each on 16 vCPUs (Intel Xeon)."]}